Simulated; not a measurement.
{"property": "capture of carriers at a defect's level", "host": "monoclinic HfO₂", "formula": "HfO2", "space_group": "P2_1/c", "defect": "Pb on a site of Hf", "symbol": "Pb_Hf", "level": "(0/-1)", "series": ["Capture at the levels of Pb_Hf in monoclinic HfO₂", "Capture at the (0/-1) level of Pb_Hf in monoclinic HfO₂, alone and with a neighbouring defect", "Capture at the (0/-1) level of defects on a site of Hf in monoclinic HfO₂", "Capture at the (0/-1) level of Pb on a cation's site, in several hosts"], "method": "Every value is calculated by DFT, and not measured, in our plane-wave PAW DFT code. Each is under its method's name: the screened hybrid HSE06; DD-r²SCAN, which is r²SCAN with a share of 1/ε∞ = 0.22 of unscreened exact exchange; the middle-range hybrid HISS; or plain r²SCAN, whose gap is too narrow. The cell has 144 sites, on r²SCAN's lattice, with one mean-value k-point and smooth cutoffs centred on 510 eV (HSE06 and HISS) and 540 eV (DD-r²SCAN and r²SCAN). Each charge's start came from a search of many sites, shapes and spins in r²SCAN and HSE06. HSE06 relaxed those starts. To find two states that a downhill path joins, one charge's structure is then given the other charge and relaxed. Each method relaxed both states at those spins, and followed each along the line through the minima, with closed shells kept unpolarised. Lower electronic states were searched for at both minima's structures, and not at the other points. The points take a looser SCF tolerance than the default, which moved a test's energy by under 0.2 meV. Where the carrier leaves its orbital on the defect, the difference of the two curves is extended as a straight line. Levels have Kumagai and Oba's correction (Phys. Rev. B 89, 195205), and count from that method's own band edges. The ions beyond the cell are added, as a second vibration that a point charge displaces, to the relaxation energies, Huang–Rhys factors, light, barriers and cross-sections. Cross-sections follow Alkauskas, Yan and Van de Walle (Phys. Rev. B 90, 075202), on each method's anharmonic curves. All take HSE06's electron–phonon coupling with the bands within 26 meV of the edge, uncorrected for the cell's charge, and a point charge's Sommerfeld factor at HSE06's harmonic mean mass. That analysis is by our own code. There is no spin–orbit coupling, dispersion term, vibrational entropy or narrowing of the gap by vibrations.", "lab_check": {"result": "This kind missed most of the marks that were set before it was compared with measurements. Only its levels passed. The figures are HSE06's, mostly for Si, Ge and GaN, and no gate oxide or silicon nitride was checked.", "levels": "Passed in HSE06 and DD-r²SCAN, and missed in the other two. 55 of 57 were found, and missed by 0.13 eV on average (10% of the gap), and by up to 0.67. DD-r²SCAN's missed by 0.13, HISS's by 0.18 and r²SCAN's by 0.28. Differences within a host missed by 0.14 eV, which is 90% of their mean size, though those over 0.2 eV had the right sign in 93% of pairs. The only three in oxides (Ga₂O₃ and ZnO) were all about 0.4 eV too shallow (34 to 71% of their depth). HSE06's gaps of GaN and AlN are 8% too narrow, and the other hybrids' 5 to 16% too wide. Oxides' gaps may be further off.", "relaxation_energies": "Missed. 20 were too large by 0.17 eV on average (53% of the measured mean), as an offset and not a factor, and the other hybrids' were larger still. In GaN about 0.07 eV of that comes from how the measured ones are defined. Changes within a host were good to 28%, and those over 0.1 eV had the right sign in 96% of pairs. Ten phonon energies were 37% too low, largely as they leave out the ions beyond the cell.", "light": "Missed. All 16 energies were too low, by 0.45 eV on average (17%; DD-r²SCAN's missed by 12% and HISS's by 11%) and by up to 1.3 in ZnO, though changes over 0.2 eV within a host all had the right sign. Ten widths in GaN were within 11% on average, but their order was unreliable.", "cross_sections": "Missed badly. 30 of 44 got a value. The 16 that release under three times their relaxation energy were off by a median factor of 10, and by up to 10⁵. The other 14 were off by a median factor of about 6,000, and by up to 10¹⁰ or more, nearly all too low, as were all 7 at attractive centres.", "barriers": "Missed. The cross-sections' own had a value for only 11, which missed by 0.02 eV on average, or as much as their size. Of the 16 classical barriers on the curves, 8 were under 0.1 eV, and the rest were 0.12 to 2.3 eV. So a high barrier or a small cross-section here doesn't show that the real capture is slow."}, "known_error": "A random sample, of 69 levels of 25 defects, was repeated in HSE06 in a cell about twice as large, at one k-point. In gaps over 2 eV the levels moved by 0.3% of the gap on average, the relaxation energies by 1.5% of their mean and the barriers by 5% of theirs. In narrower gaps those were 1.3%, 7% and 27%, the last mostly in a few cases. Cross-sections typically moved under twofold, but at worst by over 10⁵ (in Ge). By the later, fuller set of those repeats, about one in nine distances between the minima, and one in seven Huang–Rhys factors, moved by 10% or more. Searching 26 crossings in all coordinates changed their barriers by about 20% of their mean, and lowered 5 by over 0.1 eV. In a small cell, VASP's HSE06 repeated 172 sums of the two relaxation energies to 0.3% of their mean in the wider gaps, and to 0.5% in the narrower. In one more it ended in another electronic state, and was 55% higher. A barrier that rests on an extended curve is rough. Searching 47 defects again, with three times the random moves, found a state that was over 0.1 eV lower at 5 of their 154 stable charges (3%), all in oxides.", "definitions": "Q is the mass-weighted distance along the straight line from the higher charge's minimum (x = 0) to the lower's (x = 1). A charge's relaxation energy is its energy at the other's structure above its own minimum. Its phonon energy is from the cell's curvature along Q about that minimum, and its Huang–Rhys factor counts the phonons in its relaxation. A barrier on the curves is the least classical energy at which the two states meet, with the carrier at its band's edge. Tunnelling or a crossing off the line can make a real activation energy far lower, and a repulsive centre's field adds to it. Marcus's is (released − λ)²/4λ, for the mean relaxation energy λ, where the two are within twofold. A capture is inverted if it releases more than the final charge's relaxation energy. Light's energies are vertical ones, between the level and that band's edge. They're given where they lie in the gap and both charges keep the carrier on the defect, and don't show that it glows. A width is at half height, for a Gaussian. It takes one vibration along the line for all those in the cell, and so is narrower than they would give wherever soft and stiff ones both take part. A cross-section is for direct capture by many phonons alone, into one final structure, and is the coefficient over √(3kT/m), with the density-of-states mass. It leaves out capture through excited or hydrogen-like states, other vibrations, Auger capture and light, so a real one can be far larger. The carrier is taken to be in its band, though many oxides trap holes by themselves. A host's atom between the sites, with an empty site beside it, has sometimes just swung aside by about 1 Å, with its bonds whole. A small v is a vacancy.", "notes_with_values_in_HSE06_unless_they_name_another_method": ["In this host HSE06 traps a hole with no defect, about 0.11 eV from its band's edge. So a defect binds one only by as much as its level is deeper than that.", "Some of these results are doubtful; see the notes after them."], "band_gap_eV": {"HSE06": 5.72, "DD-r²SCAN": 6.58, "HISS": 6.58, "r²SCAN": 4.59}, "level_above_valence_band_eV": {"HSE06": 3.36, "DD-r²SCAN": 3.81, "HISS": 4.03, "r²SCAN": 2.56}, "distance_between_the_minima_u½Å": {"HSE06": 1.76, "DD-r²SCAN": 1.81, "HISS": 1.83, "r²SCAN": 1.71}, "longest_move_of_an_atom_Å": {"HSE06": 0.15, "DD-r²SCAN": 0.15, "HISS": 0.16, "r²SCAN": 0.14}, "part_of_each_relaxation_energy_from_ions_beyond_the_cell_eV": 0.28, "states": [{"charge": 0, "net_spin_μB": 0, "structure_in_HSE06": "One Pb lies on a 7-fold site of Hf, with 7 O at 2.10 to 2.36 Å.", "relaxation_energy_eV": {"HSE06": 1.15, "DD-r²SCAN": 1.21, "HISS": 1.29, "r²SCAN": 1.04}, "phonon_energy_meV": {"HSE06": 52, "DD-r²SCAN": 52, "HISS": 54, "r²SCAN": 49}, "Huang_Rhys_factor": {"HSE06": 20.0, "DD-r²SCAN": 21.0, "HISS": 22.0, "r²SCAN": 19.0}}, {"charge": -1, "net_spin_μB": 1, "structure_in_HSE06": "One Pb lies on a 7-fold site of Hf, with 7 O at 2.16 to 2.46 Å.", "relaxation_energy_eV": {"HSE06": 1.19, "DD-r²SCAN": 1.25, "HISS": 1.33, "r²SCAN": 1.08}, "phonon_energy_meV": {"HSE06": 48, "DD-r²SCAN": 48, "HISS": 49, "r²SCAN": 46}, "Huang_Rhys_factor": {"HSE06": 22.0, "DD-r²SCAN": 24.0, "HISS": 25.0, "r²SCAN": 21.0}}], "electron_capture": {"reaction": "Pb_Hf(0) + e⁻ → Pb_Hf(-1)", "centre": "neutral", "energy_released_eV": {"HSE06": 2.36, "DD-r²SCAN": 2.77, "HISS": 2.55, "r²SCAN": 2.03}, "barrier_rests_on_an_extended_curve_in": "HSE06 and HISS", "Marcus's_barrier_eV": {"HSE06": 0.3, "DD-r²SCAN": 0.48, "HISS": 0.29, "r²SCAN": 0.22}, "emitted_light_eV": {"HSE06": 1.17, "DD-r²SCAN": 1.52, "HISS": 1.22, "r²SCAN": 0.95}, "its_width_at_0_K_eV": {"HSE06": 0.62, "DD-r²SCAN": 0.63, "HISS": 0.65, "r²SCAN": 0.58}, "absorbed_light_that_frees_the_carrier_eV": {"HSE06": 3.51, "DD-r²SCAN": 3.98, "HISS": 3.84, "r²SCAN": 3.06}, "direct_multiphonon_cross_section_at_300_K_cm²": {"HSE06": 1.9e-17, "DD-r²SCAN": 5.1e-19, "HISS": 2.2e-17, "r²SCAN": 1.1e-16}, "its_range_among_the_hybrids_in_decades": 1.6, "in_HSE06": {"coupling_eV_per_u½Å": 0.041, "coupling_taken_at": "Pb_Hf(-1)", "Sommerfeld_factor_at_300_K": 1.0, "coefficient_at_300_K_cm³_per_s": 1.8e-10, "cross_section_cm²": {"150 K": 1.2e-17, "450 K": 4.3e-17}, "its_activation_energy_near_300_K_eV": 0.04}}, "hole_capture": {"reaction": "Pb_Hf(-1) + h⁺ → Pb_Hf(0)", "centre": "attractive", "energy_released_eV": {"HSE06": 3.36, "DD-r²SCAN": 3.81, "HISS": 4.03, "r²SCAN": 2.56}, "Marcus's_barrier_eV": {"HSE06": 1.02, "DD-r²SCAN": 1.35, "HISS": 1.41, "r²SCAN": 0.53}, "emitted_light_eV": {"HSE06": 2.21, "DD-r²SCAN": 2.6, "HISS": 2.73, "r²SCAN": 1.52}, "its_width_at_0_K_eV": {"HSE06": 0.58, "DD-r²SCAN": 0.6, "HISS": 0.62, "r²SCAN": 0.55}, "absorbed_light_that_frees_the_carrier_eV": {"HSE06": 4.55, "DD-r²SCAN": 5.06, "HISS": 5.36, "r²SCAN": 3.64}, "doubts_on_the_cross_section": "The coupling along the line is very weak, as it is where symmetry forbids it, so other vibrations, or a band just past the edge, may carry the capture. An attractive centre often captures much faster through its hydrogen-like states.", "direct_multiphonon_cross_section_at_300_K_cm²": {"HSE06": "under 1e-24", "DD-r²SCAN": "under 1e-24", "HISS": "under 1e-24", "r²SCAN": 1e-23}, "in_HSE06": {"coupling_eV_per_u½Å": 0.0001, "coupling_taken_at": "Pb_Hf(0)", "Sommerfeld_factor_at_300_K": 15.0}}, "agreement_between_methods": {"the_level_lies": {"in the gap's upper half": "HSE06, DD-r²SCAN, HISS and r²SCAN"}, "the_lower_barrier_on_the_curves_is": {"the electron's": "HSE06, DD-r²SCAN, HISS and r²SCAN"}, "the_electron's_capture_is": {"inverted": "HSE06, DD-r²SCAN, HISS and r²SCAN"}, "the_hole's_capture_is": {"inverted": "HSE06, DD-r²SCAN, HISS and r²SCAN"}, "range_of_λ_among_the_hybrids_as_percent_of_its_mean": 11}, "atoms_in_HSE06": {"orbital_that_takes_the_carrier": "By Löwdin's projections at x = 0.5 and one k-point, which can make like atoms differ, it has 42% on Pb1 (mostly s), 8% on O3 (mostly p), 6% on O1 (mostly p) and 6% on O2 (mostly p), and 2% on the half of the atoms that is furthest from the defect.", "bonds_and_near_distances_that_change_most_Å_from_0_to_-1": ["O5–Pb1 2.217 → 2.395", "O3–Pb1 2.159 → 2.296", "O6–Pb1 2.275 → 2.400", "O7–Pb1 2.356 → 2.463", "O3–Hf1 2.246 → 2.154", "O4–Pb1 2.196 → 2.284"], "columns": "atom | place at x = 0, in Å from the defect's middle | move to x = 1, in Å | moments at x = 0 and 1, in μB | Bader charges likewise", "nearest_atoms": ["Pb1 | 0.00 0.00 0.00 | 0.03 0.01 -0.02 | 0.00 0.34 | 2.29 1.85", "O1 | 1.78 1.06 0.29 | 0.10 0.01 0.02 | 0.00 0.09 | -1.29 -1.30", "O2 | 1.15 -1.59 -0.75 | 0.01 -0.10 -0.01 | 0.00 0.09 | -1.28 -1.30", "O3 | -0.70 1.45 -1.44 | -0.06 0.09 -0.09 | 0.00 0.10 | -1.32 -1.35", "O5 | -1.61 -1.16 0.98 | -0.09 -0.07 0.09 | 0.00 0.06 | -1.35 -1.37", "O6 | -1.14 1.56 1.21 | -0.08 0.07 0.04 | 0.00 0.05 | -1.35 -1.37", "O7 | -1.19 -1.11 -1.70 | -0.05 -0.05 -0.06 | 0.00 0.05 | -1.37 -1.38", "Hf1 | 0.41 2.99 -2.63 | -0.02 -0.01 0.00 | 0.00 0.01 | 2.77 2.77"]}, "curves_in_HSE06": {"columns": "x | Q in u½Å | the cell's energy in eV above its own minimum, of Pb_Hf(0) | of Pb_Hf(-1). Brackets mark a point that the curve leaves out, as one charge's electrons are changing their state there or before it, and a dash one that wasn't obtained.", "points": ["-1.48 | -2.60 | 2.624 | –", "-1.11 | -1.96 | 1.420 | (3.844)", "-0.75 | -1.33 | 0.618 | (2.792)", "-0.38 | -0.68 | 0.154 | 1.757", "0.00 | 0.00 | 0.000 | 0.905", "0.25 | 0.44 | 0.059 | 0.502", "0.50 | 0.88 | 0.231 | 0.220", "0.75 | 1.32 | 0.505 | 0.054", "1.00 | 1.76 | 0.871 | 0.000", "1.40 | 2.47 | 1.627 | 0.132", "1.86 | 3.28 | 2.711 | 0.585", "2.35 | 4.14 | 4.060 | 1.381", "2.89 | 5.09 | (5.674) | 2.574"]}, "host_crystal": {"primitive_cell_Å": ["5.1136 0.0000 -0.0068", "0.0000 5.1816 0.0000", "-0.8647 0.0000 5.2237"], "supercell_matrix": [[-1, 2, -1], [1, 2, 1], [2, -1, -1]], "nearest_image_Å": 12.4, "means_over_directions_in_r²SCAN": {"optical_permittivity": 4.55, "static_permittivity": 17.6, "mean_longitudinal_optical_phonon_meV": 83}, "masses_of_one_band_and_valley_in_HSE06": {"electron": {"density_of_states": 1.6, "harmonic_mean": 1.3}, "hole": {"density_of_states": 3.1, "harmonic_mean": 2.7}}}, "notes_on_the_results": {"notes_with_values_in_HSE06_unless_they_name_another_method": ["Pb_Hf(-1) is never the lowest charge (a negative U), by at least 0.14 eV: 0 and -2 are equal at 3.22 eV from the valence band's edge."]}, "run_times": ["HSE06 relaxation and search for lower electronic states in our DFT code, 3 runs (144 atoms): 26 to 29 s each on one H200.", "HSE06 in our DFT code: both charges' relaxations, the points of both curves, and the searches for lower electronic states (144 atoms): 193 s on one H200.", "HSE06 relaxation of the perfect supercell, and band edges in the primitive cell, in our DFT code (144 atoms): 19 s on one H200.", "HSE06 electron–phonon couplings with the band edges in our DFT code (144 atoms): 141 s on one H200.", "DD-r²SCAN in our DFT code: both charges' relaxations, the points of both curves, and the searches for lower electronic states (144 atoms): 263 s on one H200.", "DD-r²SCAN relaxation of the perfect supercell, and band edges in the primitive cell, in our DFT code (144 atoms): 17 s on one H200.", "HISS in our DFT code: both charges' relaxations, the points of both curves, and the searches for lower electronic states (144 atoms): 247 s on one H200.", "HISS relaxation of the perfect supercell, and band edges in the primitive cell, in our DFT code (144 atoms): 49 s on one H200.", "r²SCAN in our DFT code: both charges' relaxations, the points of both curves, and the searches for lower electronic states (144 atoms): 1,028 s on 32 vCPUs (Intel Xeon).", "r²SCAN relaxation of the perfect supercell, and band edges in the primitive cell, in our DFT code (144 atoms): 20 s on 32 vCPUs (AMD EPYC)."]}